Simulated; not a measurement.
{"material": "amorphous SiO₂/largely crystalline HfO₂ with an oxide layer of 50% Pm and 50% Zr, at 3.6×10¹⁴ cations/cm²", "family": "thinner and thicker dipole layers between amorphous silica and largely crystalline hafnia", "design": {"dopant": "Pm", "codopant": "Zr", "share": 50, "cations": 4}, "added_cations_1e14_per_cm2": {"Pm": 1.81, "Zr": 1.81}, "method": "Learned potentials made this structure. NEP89 quenched the two films, and PET-MAD relaxed them, and then, with every mass set to 25 u, melted the middle of the stack at 5000 K, held it at 3200 K for 4.5 ps, cooled it to 1400 K in 9 ps and then to 100 K, and relaxed it. r²SCAN in our DFT code at 500 eV (PAW, Γ point, dipole correction) then relaxed it for up to 12 steps, towards 0.12 eV/Å. Atoms tagged 0 stayed where the potentials put them, and those tagged 2 moved as one body. The undoped stacks' and crystalline oxides' values were calculated beforehand in our DFT code, with the same PAW files. A threshold shift is the vacuum step of a blank, which is the same stack with a layer of HfO₂, less this stack's. The learned potential is poor for open 4f shells, so it melted La in place of Pm, and only the DFT relaxation tells the two apart. There Pm is trivalent, with its 4f electrons held in the core, so their levels are left out of the gap. The blank's layer has as many cations as this one. What HSE06 adds to the blank is taken from a blank with eight. No cell was tested for whether bonds still join the silica to the hafnia.", "check_against_measurements": "At this dose the method failed its check. With La, Al and Y, mean shifts from the blank were 0.165 V off, where predicting no shift gives 0.166, though the three came out in the measured order. From the stack with no layer, which wasn't the check's zero, they were 0.05 V off. The measured values were interpolated or scaled from other doses, and the other elements and quantities are unchecked at this one. No measured shift was compared for Pm. No measured shift was compared for Zr.", "limits": "There is no silicon channel, gate metal or fixed charge, and the layer was put at the interface by hand. The potentials have no explicit long-range electrostatics. PET-MAD's energies favour large dipoles more than r²SCAN's do, so it probably exaggerates differences between layers. The slab's free faces can set its gap. The melt's height is fixed by an assumed volume for each oxide, which the added thickness mostly repeats.", "note": "This is one small glass. Its step scatters from glass to glass by 0.6 to 1.2 V, depending on the layer, so only the mean of many is a prediction. A state's shares are as our DFT code divides it among the atoms, and another division would give other shares.", "caution": "Some of these results are doubtful; see the notes after them.", "zero_of_the_shifts": "The blank only adds HfO₂ to HfO₂, which should shift nothing, yet its vacuum step lies 0.21 ± 0.05 V from that of the stack with no layer, for an unknown cause. So the zero of these shifts is unsure by about that much, and those from the blank were mostly more negative than the measured ones.", "threshold_shift_of_all_cells_V": {"mean": -0.258, "standard_error": 0.069, "cells": 127, "mean_from_the_stack_with_no_layer": -0.045}, "r2SCAN": {"vacuum_step_hafnia_less_silica_eV": -1.616, "slab_gap_eV": 4.259, "highest_filled_state_shares": {"O": 0.95, "Si": 0.0, "Hf": 0.04, "Pm": 0.0, "Zr": 0.0}, "lowest_empty_state_shares": {"O": 0.39, "Si": 0.01, "Hf": 0.29, "Pm": 0.0, "Zr": 0.32}, "threshold_shift_V": 0.203, "largest_force_left_eV_per_angstrom": 0.117, "dopants": {"Pm": {"effective_coordination_number": 6.01, "oxygen_bond_angstrom": 2.432, "share_of_its_oxygens_on_Si": 0.46, "share_of_its_oxygens_on_Hf": 0.77}, "Zr": {"effective_coordination_number": 5.33, "oxygen_bond_angstrom": 2.097, "share_of_its_oxygens_on_Si": 0.67, "share_of_its_oxygens_on_Hf": 0.67}}, "Si_O_Si_bridges": 39, "oxygens_on_one_Si": 18, "O_O_bonds": 0}, "structure_from_the_learned_potentials": {"cell_angstrom": [10.5, 10.5, 28.0], "elements": "O O O O O Si Si Si Si O Si Si O O O O O O O O Si Si O O Si Si O O O O Si O O Si Si O O Si O O Si Si Si Si O Si O O O O O O Si Si O O O Si O O O O O Si O O O O O Si O O Hf O Hf Hf Hf Hf O O O O O O O O O O O Hf O O O O O O O O O O O O O O Hf Hf Hf O O O O O Hf Hf Hf O O O O O Hf Hf Hf Hf Hf Hf O Hf O Hf Hf O O O O O Hf Hf O O Hf O O O O Pm O O O Pm O Zr O Zr O", "tags": "01101001111001001110010101100011110000111111101110000111000000000011100122111121112121122122212112121221121221212121121212212222112211112122211211111111111", "positions_angstrom": [[1.5, 6.109, 8.741], [0.315, 2.049, 11.775], [1.118, 10.127, 11.171], [9.453, 1.032, 5.414], [2.877, 3.529, 14.471], [4.208, 8.184, 6.419], [9.647, 2.476, 6.209], [9.226, 9.353, 13.715], [10.173, 9.544, 10.744], [4.515, 10.189, 11.341], [8.107, 4.742, 9.563], [3.072, 6.487, 8.607], [7.533, 4.379, 8.11], [0.119, 8.901, 14.45], [8.498, 3.562, 5.795], [2.8, 2.696, 7.733], [2.243, 1.625, 9.996], [2.536, 5.106, 12.283], [5.8, 0.74, 13.354], [9.347, 2.106, 7.772], [7.524, 4.675, 6.524], [2.002, 4.72, 13.79], [7.769, 8.031, 7.853], [4.997, 5.997, 12.207], [6.704, 9.218, 7.882], [0.031, 6.757, 9.078], [8.755, 0.283, 14.421], [3.265, 4.152, 5.649], [8.193, 6.123, 6.139], [9.105, 8.671, 5.613], [3.446, 6.363, 11.778], [6.018, 3.578, 11.706], [9.34, 0.165, 9.86], [7.194, 2.491, 11.318], [9.963, 10.041, 5.925], [0.976, 9.902, 5.406], [5.645, 8.907, 6.697], [2.952, 1.328, 8.598], [6.525, 1.233, 10.539], [3.032, 7.622, 12.693], [7.763, 4.339, 15.745], [4.887, 9.968, 12.915], [1.629, 1.17, 11.423], [6.307, 5.18, 11.68], [9.284, 9.384, 12.101], [2.338, 2.895, 6.176], [8.0, 2.185, 12.709], [3.508, 6.608, 10.182], [6.882, 5.592, 10.226], [3.351, 7.867, 7.772], [0.69, 3.065, 6.044], [9.98, 10.101, 7.547], [4.397, 5.188, 6.287], [5.389, 0.146, 10.05], [5.994, 9.297, 9.356], [7.367, 5.706, 12.755], [5.934, 4.643, 6.084], [2.359, 10.478, 6.021], [3.961, 5.355, 7.855], [3.424, 9.337, 5.599], [2.252, 0.192, 7.653], [2.692, 1.472, 5.426], [4.458, 0.77, 8.861], [8.807, 7.499, 6.746], [10.143, 7.243, 7.609], [4.354, 6.725, 5.672], [10.428, 8.057, 10.073], [9.502, 5.579, 9.564], [8.24, 3.333, 10.376], [9.003, 0.622, 8.329], [7.481, 0.161, 7.899], [4.85, 7.157, 15.22], [3.951, 4.938, 22.165], [5.101, 3.187, 22.59], [8.037, 8.491, 18.364], [5.438, 6.926, 17.313], [2.437, 8.337, 18.34], [2.594, 1.595, 18.405], [10.351, 3.197, 22.594], [4.239, 8.886, 17.616], [2.702, 1.344, 12.614], [0.421, 4.316, 13.73], [2.659, 3.195, 22.541], [5.781, 8.642, 13.034], [5.421, 4.939, 20.776], [1.329, 3.254, 19.036], [1.66, 10.208, 18.825], [5.42, 8.44, 20.774], [10.347, 10.196, 22.589], [2.908, 1.54, 14.595], [7.905, 10.194, 22.54], [7.947, 8.444, 20.582], [5.422, 1.442, 20.771], [5.594, 5.005, 17.2], [2.656, 10.192, 22.537], [4.883, 1.386, 15.725], [3.686, 9.879, 14.097], [2.7, 1.447, 20.582], [7.665, 5.875, 15.284], [2.698, 8.446, 20.577], [0.655, 4.994, 17.258], [5.098, 10.191, 22.587], [5.096, 6.689, 22.589], [8.725, 3.227, 15.009], [6.595, 7.098, 13.94], [1.286, 10.197, 21.064], [5.382, 3.053, 17.26], [7.949, 4.943, 20.584], [10.347, 6.693, 22.59], [3.607, 6.54, 18.058], [7.904, 6.697, 22.54], [9.476, 7.651, 17.344], [6.539, 3.191, 21.064], [8.059, 1.34, 18.513], [1.289, 3.197, 21.066], [6.669, 10.209, 18.914], [6.692, 6.977, 18.899], [7.951, 1.446, 20.583], [6.71, 8.634, 16.797], [7.908, 3.194, 22.541], [2.357, 5.013, 18.388], [3.948, 8.44, 22.162], [9.199, 8.444, 22.168], [9.792, 4.297, 18.494], [6.535, 6.69, 21.065], [9.202, 4.943, 22.168], [2.654, 6.696, 22.533], [3.954, 1.44, 22.165], [1.319, 6.745, 19.022], [10.036, 2.528, 13.509], [6.537, 10.192, 21.064], [0.17, 8.446, 20.778], [8.381, 4.608, 17.226], [4.512, 1.208, 18.293], [1.83, 8.364, 16.393], [8.262, 8.14, 14.198], [9.202, 1.446, 22.169], [5.495, 10.356, 17.172], [0.172, 1.449, 20.778], [2.7, 4.941, 20.58], [1.284, 6.695, 21.061], [3.443, 3.455, 17.678], [9.634, 2.43, 18.1], [0.17, 4.945, 20.776], [0.801, 1.454, 14.564], [0.192, 10.369, 16.359], [7.167, 1.142, 16.684], [6.646, 2.891, 18.84], [2.25, 1.02, 16.542], [10.111, 6.651, 15.512], [2.011, 6.097, 14.711], [3.043, 7.908, 14.678], [6.394, 3.461, 15.449], [7.017, 1.604, 14.61], [9.194, 10.199, 18.208]]}, "structure_after_r2SCAN": {"cell_angstrom": [10.5, 10.5, 28.0], "elements": "O O O O O Si Si Si Si O Si Si O O O O O O O O Si Si O O Si Si O O O O Si O O Si Si O O Si O O Si Si Si Si O Si O O O O O O Si Si O O O Si O O O O O Si O O O O O Si O O Hf O Hf Hf Hf Hf O O O O O O O O O O O Hf O O O O O O O O O O O O O O Hf Hf Hf O O O O O Hf Hf Hf O O O O O Hf Hf Hf Hf Hf Hf O Hf O Hf Hf O O O O O Hf Hf O O Hf O O O O Pm O O O Pm O Zr O Zr O", "tags": "01101001111001001110010101100011110000111111101110000111000000000011100122111121112121122122212112121221121221212121121212212222112211112122211211111111111", "positions_angstrom": [[1.5, 6.109, 8.741], [0.335, 2.062, 11.735], [1.11, 10.108, 11.15], [9.453, 1.032, 5.414], [2.833, 3.509, 14.409], [4.208, 8.184, 6.419], [9.647, 2.476, 6.209], [9.21, 9.297, 13.66], [10.164, 9.535, 10.717], [4.506, 10.13, 11.307], [8.114, 4.727, 9.558], [3.072, 6.487, 8.607], [7.533, 4.379, 8.11], [0.124, 8.854, 14.356], [8.498, 3.562, 5.795], [2.8, 2.696, 7.733], [2.242, 1.624, 9.985], [2.525, 5.09, 12.234], [5.847, 0.67, 13.253], [9.347, 2.106, 7.772], [7.524, 4.675, 6.524], [1.98, 4.714, 13.736], [7.769, 8.031, 7.853], [5.003, 5.937, 12.187], [6.704, 9.218, 7.882], [0.029, 6.749, 9.072], [8.729, 0.181, 14.426], [3.265, 4.152, 5.649], [8.193, 6.123, 6.139], [9.105, 8.671, 5.613], [3.463, 6.335, 11.753], [6.017, 3.503, 11.676], [9.344, 0.174, 9.854], [7.206, 2.441, 11.269], [9.963, 10.041, 5.925], [0.976, 9.902, 5.406], [5.645, 8.907, 6.697], [2.952, 1.328, 8.598], [6.541, 1.182, 10.501], [3.052, 7.6, 12.658], [7.749, 4.288, 15.658], [4.92, 9.901, 12.865], [1.62, 1.146, 11.391], [6.298, 5.105, 11.661], [9.253, 9.394, 12.056], [2.338, 2.895, 6.176], [8.036, 2.127, 12.644], [3.53, 6.6, 10.167], [6.877, 5.555, 10.224], [3.351, 7.867, 7.772], [0.69, 3.065, 6.044], [9.98, 10.101, 7.547], [4.397, 5.188, 6.287], [5.382, 0.115, 10.031], [5.99, 9.269, 9.346], [7.376, 5.588, 12.74], [5.934, 4.643, 6.084], [2.359, 10.478, 6.021], [3.961, 5.355, 7.855], [3.424, 9.337, 5.599], [2.252, 0.192, 7.653], [2.692, 1.472, 5.426], [4.458, 0.77, 8.861], [8.807, 7.499, 6.746], [10.143, 7.243, 7.609], [4.354, 6.725, 5.672], [10.415, 8.044, 10.068], [9.503, 5.568, 9.561], [8.248, 3.302, 10.343], [9.003, 0.622, 8.329], [7.481, 0.161, 7.899], [4.849, 7.034, 15.101], [3.934, 4.822, 21.979], [5.084, 3.072, 22.404], [8.015, 8.381, 18.164], [5.397, 6.813, 17.173], [2.393, 8.23, 18.181], [2.575, 1.49, 18.247], [10.334, 3.081, 22.408], [4.168, 8.782, 17.364], [2.704, 1.284, 12.574], [0.388, 4.35, 13.671], [2.642, 3.079, 22.355], [5.821, 8.578, 12.99], [5.404, 4.823, 20.59], [1.298, 3.165, 18.845], [1.606, 10.1, 18.663], [5.403, 8.324, 20.587], [10.33, 10.08, 22.403], [2.894, 1.517, 14.528], [7.888, 10.079, 22.353], [7.93, 8.328, 20.396], [5.405, 1.326, 20.585], [5.529, 4.902, 17.074], [2.639, 10.076, 22.35], [4.838, 1.369, 15.576], [3.736, 9.826, 14.058], [2.683, 1.331, 20.395], [7.73, 5.839, 15.246], [2.681, 8.33, 20.391], [0.596, 4.904, 17.042], [5.081, 10.075, 22.4], [5.079, 6.573, 22.402], [8.722, 3.18, 14.941], [6.618, 7.016, 13.886], [1.269, 10.081, 20.877], [5.368, 2.945, 17.11], [7.932, 4.827, 20.398], [10.33, 6.577, 22.404], [3.566, 6.447, 17.906], [7.887, 6.581, 22.353], [9.439, 7.48, 17.223], [6.523, 3.075, 20.878], [8.051, 1.24, 18.336], [1.272, 3.081, 20.879], [6.641, 10.1, 18.725], [6.664, 6.88, 18.729], [7.934, 1.33, 20.397], [6.679, 8.532, 16.606], [7.891, 3.078, 22.355], [2.322, 4.9, 18.159], [3.932, 8.324, 21.976], [9.182, 8.328, 21.981], [9.776, 4.198, 18.319], [6.518, 6.575, 20.879], [9.185, 4.827, 21.982], [2.638, 6.58, 22.346], [3.937, 1.325, 21.979], [1.285, 6.618, 18.838], [10.046, 2.541, 13.454], [6.52, 10.076, 20.878], [0.153, 8.33, 20.591], [8.264, 4.457, 17.183], [4.48, 1.084, 18.136], [1.727, 8.289, 16.272], [8.324, 8.012, 14.091], [9.186, 1.33, 21.982], [5.454, 10.252, 16.997], [0.155, 1.334, 20.592], [2.683, 4.825, 20.393], [1.268, 6.579, 20.875], [3.418, 3.322, 17.518], [9.62, 2.323, 17.913], [0.153, 4.829, 20.589], [0.761, 1.43, 14.508], [0.22, 10.277, 16.208], [7.075, 1.116, 16.556], [6.62, 2.775, 18.696], [2.236, 0.872, 16.41], [10.152, 6.649, 15.351], [1.992, 6.082, 14.66], [3.065, 7.876, 14.633], [6.381, 3.434, 15.302], [7.025, 1.573, 14.505], [9.142, 10.102, 17.914]]}, "notes_on_the_results": {"known_limit": "Where our DFT code holds a lanthanide's 4f shell in the core, it uses pslibrary's PAW files with an added f projector. That projector was set by agreement with VASP, so a repeat in VASP isn't wholly independent. "}, "run_times": ["melt and quench of 2 cells with the learned potential PET-MAD, 64 runs (155 atoms): 2,363 to 4,359 s each on 4 vCPUs (AMD EPYC, Intel Xeon).", "r²SCAN relaxation in our DFT code, 127 runs (155 atoms): 109 to 729 s each on 16 vCPUs (AMD EPYC, Intel Xeon).", "HSE06 single point in our DFT code, 4 runs (155 atoms): 402 to 594 s each on 16 vCPUs (AMD EPYC)."]}